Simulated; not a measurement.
{"formula": "SiC", "space_group": "R3m", "property": "Seebeck coefficient against doping and temperature", "of": {"carriers": "holes"}, "method": {"name": "Boltzmann equation at a constant relaxation time, on HSE06's bands with spin–orbit coupling, as our own script fitted them to its levels and r²SCAN's", "program": "The DFT code and BoltzTraP2 26.3.1", "known_error": "In our only tests with gaps over 1 eV in r²SCAN, on three oxides and TiCoSb, whose gaps reach 2.2 eV, it fell short of all 14 measured coefficients, typically by a third. Our checks add no k-points between the lines that a note describes, so a value can occasionally be off by several times what they show, above all where many bands cross near an edge, as in a supercell."}, "notes": ["Each mass is that of one parabolic band with as many holes and the same conductivity or Seebeck coefficient.", "The values without an axis are for grains of all orientations side by side.", "While one sign of carrier conducts, the coefficient depends on how the relaxation time changes with energy, and not on its length. The second set of values has scattering in proportion to the density of states, which in doped crystals missed measurements by more, nearly always falling short, and sometimes had the wrong sign.", "The highest power factor is sought among the dopings of 10¹⁷ to 10²¹ per cm³ that give the coefficient the carriers' own sign, and leave the Fermi level within 0.5 eV of the gap.", "Doping only moves the Fermi level in the static crystal's bands, which is crude at 10²¹ per cm³. Phonon drag and polarons are left out, and whether the crystal can be so doped or so heated isn't calculated.", "The remaining notes are on the crystal's structure and ground state.", "The gap in r²SCAN is typically 20 to 30% too narrow, by our tests."], "values": {"net_doping_per_cm3": [1e+18, 1e+19, 1e+20, 1e+21], "seebeck_coefficient_microvolt_per_K": {"300 K": [594, 396, 207, 65], "600 K": [686, 488, 292, 117], "900 K": [736, 538, 341, 155]}, "seebeck_coefficient_with_scattering_by_density_of_states_microvolt_per_K": {"300 K": [546, 349, 164, 44], "600 K": [638, 440, 247, 84], "900 K": [689, 491, 295, 117]}, "seebeck_coefficient_by_axis_microvolt_per_K": {"a": {"300 K": [597, 399, 208, 63], "600 K": [685, 487, 291, 117], "900 K": [737, 539, 342, 158]}, "c": {"300 K": [null, null, null, null], "600 K": [null, null, null, null], "900 K": [null, null, null, null]}}, "conductivity_over_relaxation_time_1e18_per_ohm_m_s": {"300 K": [0.02, 0.2, 2.0, 21], "600 K": [0.021, 0.21, 2.1, null], "900 K": [0.021, 0.21, 2.1, null]}, "conductivity_over_relaxation_time_by_axis_1e18_per_ohm_m_s": {"a": {"300 K": [0.023, 0.23, 2.4, 25], "600 K": [0.024, 0.24, 2.4, 24], "900 K": [0.024, 0.24, 2.4, 24]}, "c": {"300 K": [null, null, null, null], "600 K": [null, null, null, null], "900 K": [null, null, null, null]}}, "fermi_level_below_the_valence_band_top_eV": {"300 K": [-0.11, -0.05, 0.02, 0.17], "600 K": [-0.28, -0.16, -0.03, 0.16], "900 K": [-0.46, -0.29, -0.1, 0.13]}, "conductivity_mass_in_electron_masses": {"300 K": [1.4, 1.4, 1.4, 1.3], "600 K": [1.4, 1.4, 1.4, null], "900 K": [1.4, 1.4, 1.4, null]}, "seebeck_mass_in_electron_masses": {"300 K": [2.2, 2.2, 2.2, 2.2], "600 K": [2.2, 2.2, 2.2, 2.2], "900 K": [2.2, 2.2, 2.2, 2.1]}, "highest_power_factor_over_relaxation_time_1e10_W_per_m_K2_s": {"300 K": 11, "600 K": null, "900 K": null}, "doping_at_that_power_factor_per_cm3": {"300 K": 4e+20, "600 K": null, "900 K": null}, "seebeck_coefficient_at_that_power_factor_microvolt_per_K": {"300 K": 116, "600 K": null, "900 K": null}, "gap_of_these_bands_eV": 2.91}, "structure": {"cell": {"a": 3.078, "c": 68.004}, "sites": [["Si", "3a", 0, 0, 0], ["Si", "3a", 0, 0, 0.0741], ["Si", "3a", 0, 0, 0.1482], ["Si", "3a", 0, 0, 0.2223], ["Si", "3a", 0, 0, 0.2963], ["Si", "3a", 0, 0, 0.4445], ["Si", "3a", 0, 0, 0.5926], ["Si", "3a", 0, 0, 0.7037], ["Si", "3a", 0, 0, 0.8519], ["C", "3a", 0, 0, 0.0278], ["C", "3a", 0, 0, 0.1019], ["C", "3a", 0, 0, 0.1759], ["C", "3a", 0, 0, 0.25], ["C", "3a", 0, 0, 0.3241], ["C", "3a", 0, 0, 0.4723], ["C", "3a", 0, 0, 0.6205], ["C", "3a", 0, 0, 0.7316], ["C", "3a", 0, 0, 0.8797]], "relaxed_in": "r²SCAN", "starting_structure": "a measured one from the Crystallography Open Database"}, "ground_state": {"method": "r²SCAN", "program": "dft", "energy_above_hull_meV_per_atom": 0, "magnetic_order": "none"}, "notes_on_the_results": {"notes": ["The bands are r²SCAN's, corrected by a fit to HSE06's own levels at 38 k-points. Near the edges the fit misses a point that is left out of it by about 1 meV, on average.", "The bands have a gap of 2.91 eV, against a gap of 2.38 eV in r²SCAN with spin–orbit coupling.", "The sums count the calculated bands' states within 1.2 eV of the band edges, with BoltzTraP2's limit on the Fermi function's argument (fd._FD_XMAX) set to 60. For the second set, our script finds the mean squared velocity at each energy in bins of 0.005 meV, on up to eight randomly shifted k-meshes.", "BoltzTraP2 interpolated the bands from 573 k-points that symmetry leaves distinct, and misses further points near the edges by about 2 meV. The crystal's lattice planes lie up to 22.7 Å apart, so each k-point near a band edge was put on a line of 16 across the zone, at right angles to those planes. As a check, the sums were repeated with lines of half as many, and with a Fourier series that is smoother from one line to the next, each time with other random shifts. That changes the given tables of Seebeck coefficients and conductivities by 5% or less, with a coefficient's size taken as at least 86 μV/K and at most 500. Any that it changes by over 5%, or doesn't give, is null, as is an axis's coefficient wherever its conductivity is. So is any mass or power factor that rests on one, or itself changes by over 10%, or whose best doping isn't settled."]}, "run_times": {"this_property": ["r²SCAN+SOC single point with band energies, 4 runs (18 atoms, 64 k-points): from 10 s (bands at 8 k-points) to 63 s (bands at 62 k-points) on 16 vCPUs, summing to 2.0 min.", "Gaussian-process model of a hybrid's correction to the bands, 3 runs: 1 s each on 4 vCPUs (AMD EPYC), summing to 3 s.", "HSE06+SOC single point with band energies, 2 runs (18 atoms, 49 k-points, light settings): 7.4 min (bands at 12 k-points) and 11 min (bands at 18 k-points) on 16 vCPUs (Intel Xeon).", "r²SCAN+SOC single point with band energies, 3 runs (18 atoms, 64 k-points): from 45 s to 2.0 min (both of those: bands at 160 k-points) on 16 vCPUs (Intel Xeon), summing to 4.3 min.", "BoltzTraP2, band interpolation and Boltzmann transport, 3 runs (18 atoms, 44 bands): from 64 s (297 irreducible k-points) to 3.8 min (573 irreducible k-points) on 4 vCPUs (AMD EPYC), summing to 7.5 min.", "Together these used 7.1 vCPU-hours."]}}